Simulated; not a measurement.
{"formula": "Mg3AgAu2", "space_group": "P-3m1", "property": "orbital make-up of the electronic states", "method": {"name": "r²SCAN, with Löwdin's projections of the states", "program": "our DFT code", "known_error": "In our tests on 61 crystals, our DFT code and VASP agreed within 0.05 eV on a centre and 1 point on a share nine times in ten, but another choice of orbitals often changes a share by 10 to 60% of itself, and typically moves a centre by 0.1 eV, or by 0.3 for an early metal's d and 0.7 for a metal's p."}, "notes": ["Our DFT code projects the states on free atoms' orbitals, made orthogonal by Löwdin's method, and our own script averages over energy, so counts and shares are approximate.", "A shell's centre is the mean energy of the middle 80% of its filled states, over all its element's atoms, and its marks are the means around their 10% and 90% points. Its count includes its share of the bonds, so a formally empty shell has one too.", "Energies are from the Fermi level, and states are counted down to −12 eV. A shell may have gaps between its marks, so its centre is a mean and needn't be a level. Weight in a distant band can pull a mark far out, and the centre too.", "Densities of states are of both spins, and are converged to about 5%, except beside narrow peaks and in dips. Those at the Fermi level are averaged over about 0.1 eV, so beside a steep edge they take in its tail.", "These states are calculated without spin–orbit coupling, which would split Au 5d."], "caution": "Some of these results are doubtful; see the notes after them.", "structure": {"cell": {"a": 4.642, "c": 11.333}, "sites": [["Mg", "2c", 0, 0, 0.2473], ["Mg", "2d", "1/3", "2/3", 0.0789], ["Mg", "2d", "1/3", "2/3", 0.5807], ["Ag", "2d", "1/3", "2/3", 0.3305], ["Au", "1a", 0, 0, 0], ["Au", "1b", 0, 0, 0.5], ["Au", "2d", "1/3", "2/3", 0.8258]], "relaxed_in": "r²SCAN", "starting_structure": "a calculated one from the Alexandria database"}, "values": {"filled_shells": {"Ag 4d": {"electrons_per_atom": 9.9, "centre_eV": -5.43, "lower_mark_eV": -6.2, "upper_mark_eV": -4.4}, "Au 5d": {"electrons_per_atom": 9.8, "centre_eV": -5.08, "lower_mark_eV": -6.0, "upper_mark_eV": -4.1}}, "states_at_the_fermi_level_per_eV_per_atom": 0.26, "mean_states_per_eV_per_atom_in_ranges_from_the_fermi_level": {"−1.5 to 0 eV": 0.28, "−0.3 to 0 eV": 0.27, "0 to 0.3 eV": 0.27, "0 to 1.5 eV": 0.26}, "shares_at_the_fermi_level_percent": {"Au 5d": 5, "Ag 4d": 2, "the rest": 93}, "states_at_the_fermi_level_per_eV_per_atom_of_its_element": {"Ag 4d": 0.025, "Au 5d": 0.042}}, "ground_state": {"method": "r²SCAN", "program": "our DFT code", "energy_above_hull_meV_per_atom": 0, "magnetic_order": "none"}, "notes_on_the_results": {"notes": ["Within 1.5 eV of the Fermi level the density of states, per eV and atom and averaged over about 0.1 eV, is highest (0.31) at −1.25 eV. Within 1.5 eV of the Fermi level it is lowest (0.24) at +1.35 eV.", "The rest of the states lies in shells that aren't named, such as most elements' outer s, or in no orbital, as between the atoms. At the Fermi level it is so large that the named shells are a poor description. Most metals' empty p shells aren't projected on, so their neighbours' counts and shares take in part of that weight."]}, "run_times": {"this_property": ["Our DFT code, r²SCAN single point with density of states (12 atoms, 324 k-points, 1,536-point k-mesh for the density of states): 20 s on 16 vCPUs (AMD EPYC)."]}}